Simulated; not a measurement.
{"formula": "Li3Ce2YSe6", "space_group": "C2/m", "property": "electric field gradients and quadrupole couplings", "method": {"name": "r²SCAN", "program": "dft", "known_error": "In our tests on 74 crystals, none a known magnet or with a U, 83 quadrupole couplings lay typically 10% from the measured ones, but small ones can be far off, and in four salts with nearly degenerate d orbitals Fe's Mössbauer splittings were mostly 1.6 to 3 times too large."}, "notes": ["The gradients are for atoms at rest. Vzz is the tensor's principal value of largest size. A coupling is the size of eQVzz/h, for the isotope's tabulated quadrupole moment Q (Stone, IAEA, INDC(NDS)-0833, 2021). A site's number counts its element's sites in the structure's order.", "Spin–orbit coupling is left out, which can move the gradients at and beside Ce. In our tests it moved some heavy elements' by next to nothing, and Bi's in Bi₂Se₃ by over half.", "The gradients are those of the magnetic state, whose order, uneven filling of the orbitals or slight distortion can give a site a gradient or an asymmetry that the structure's symmetry forbids. Where it makes a site's atoms differ, the largest is given. An NQR line leaves out the hyperfine field of that order, which would split it.", "The remaining notes are on the crystal's structure and ground state.", "r²SCAN leaves the 4f electron of trivalent Ce at the Fermi level, which can make an insulator a metal. A partly filled 4f shell has several states in r²SCAN, and a calculation can end in one that is up to 0.1 eV per atom above the lowest.", "r²SCAN can choose the wrong magnetic order, or give one to a crystal that really has none."], "caution": "Some of these results are doubtful; see the notes after them.", "values": {"sites": {"Li1": {"Vzz_1e21_V_per_m2": 0.039, "asymmetry": 0.18, "Vzz_axis": "at 79° to its shortest bond (to Se)", "isotope": "7Li", "quadrupole_coupling_size_MHz": 0.037, "highest_NQR_line_MHz": 0.019}, "Li2": {"Vzz_1e21_V_per_m2": -0.022, "asymmetry": 0.86, "Vzz_axis": "at 79° to its shortest bond (to Se)", "isotope": "7Li", "quadrupole_coupling_size_MHz": 0.022, "highest_NQR_line_MHz": 0.012}, "Ce": {"Vzz_1e21_V_per_m2": null}, "Y": {"Vzz_1e21_V_per_m2": 0.5, "asymmetry": 0.08}, "Se1": {"Vzz_1e21_V_per_m2": 1.88, "asymmetry": 0.17}, "Se2": {"Vzz_1e21_V_per_m2": 1.9, "asymmetry": 0.04}}}, "structure": {"cell": {"a": 7.255, "b": 12.583, "c": 6.935, "beta": 110.24}, "sites": [["Li", "2a", 0, 0, 0], ["Li", "4g", 0, 0.3416, 0], ["Ce", "4h", 0, 0.1674, 0.5], ["Y", "2d", 0, 0.5, 0.5], ["Se", "4i", 0.2598, 0, 0.7539], ["Se", "8j", 0.2466, 0.3384, 0.7563]], "relaxed_in": "r²SCAN", "starting_structure": "a calculated one from the Alexandria database"}, "ground_state": {"method": "r²SCAN", "program": "dft", "energy_above_hull_meV_per_atom": 0, "magnetic_order": "antiferromagnetic", "kind_of_order_is_decided_in_this_method": false}, "notes_on_the_results": {"notes": ["In 10²¹ V/m², Vzz comes out as +2.56 (asymmetry 0.02) at Ce. That isn't given as a value, since the f shell may be partly filled, and this calculation can't be relied on for which of its orbitals are filled.", "Where the asymmetry is near 1, Vzz's sign and axis say little.", "The remaining notes are on the crystal's structure and ground state.", "The magnetic order is undecided, since the lowest states are too close to rank with confidence.", "The gap depends on the order: in r²SCAN and on the same k-points, another state, with a net moment of 2.0 μB per formula unit, has a gap that is 0.11 eV narrower.", "Beside the open 4f shell of trivalent Ce, the gap in r²SCAN usually opens at the 4f levels, and one of this size was typically a third of HSE06's in our tests."]}, "run_times": {"this_property": ["r²SCAN single point with electric field gradients (12 atoms, 135 k-points, spin-polarised): 3.6 min on 16 vCPUs (Intel Xeon)."]}}